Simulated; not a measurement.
{"formula": "Ti5ON4", "space_group": "Immm", "property": "relaxed structure and formation energy", "method": {"name": "r²SCAN", "program": "dft", "known_error": "On compounds other than oxides and halides in our tests, it missed measured formation enthalpies by 0.06 eV per atom and volumes by 1.6% on average. Its competing phases and elements may have used one too. Put on one zero, their energies agreed within 0.13 meV per atom in nine of ten, but about one magnetic run in fifty ended in another state."}, "notes": ["A learned potential took the relaxation's first steps, and DFT finished it. No distortion of lower symmetry was looked for, except any that an order of spins or orbitals brings, so the crystal may be unstable against one.", "The hull is built from a list of measured and predicted phases of these elements, in the same method. Most of those were relaxed by a learned potential and then loosely by DFT, which in a few left the potential's cell as it was.", "In our tests the cohesive energies of 22 transition metals missed by 0.4 eV per atom on average, and a compound carries its elements' errors in proportion.", "The states at the Fermi level are averaged over about 0.1 eV.", "A label such as Ti1 counts that element's sites, in the structure's order.", "The formation energy is relative to ω-Ti (lower in r²SCAN than its usual form), O₂ molecules and N₂ molecules.", "Our list of phases has no other structure of this formula, so none was compared."], "values": {"formation_energy_eV_per_atom": -2.08, "energy_above_hull_meV_per_atom": 35, "cohesive_energy_eV_per_atom": 6.62, "band_gap_eV": 0.0, "states_at_fermi_level_per_eV_per_atom": 0.5, "unenhanced_sommerfeld_coefficient_mJ_per_K2_per_mol_of_atoms": 1.18, "density_g_per_cm3": 5.42, "volume_Å3_per_atom": 9.53, "magnetic_order": "none", "dimensions_of_bonding": 3, "is_polar": false, "nearest_neighbours_Å": {"Ti–N": 2.06, "Ti–O": 2.12}, "neighbours": {"Ti1": "4 N at 2.11 Å and 2 O at 2.12 Å [TiN₄O₂ octahedron]", "Ti2": "6 N at 2.12 Å [TiN₆ octahedron]", "Ti3": "4 N (2 at 2.06 and 2 at 2.12 Å) and 2 O at 2.19 Å [TiN₄O₂ octahedron, angles 86 to 93°]", "O": "6 Ti (2 at 2.12 and 4 at 2.19 Å)", "N1": "6 Ti (2 at 2.11 and 4 at 2.12 Å)", "N2": "6 Ti (2 at 2.06 and 4 at 2.12 Å)"}, "shortest_distances_of_other_pairs_Å": {"Ti–Ti": 2.93}, "lowest_mixture_of_other_formulas": [{"formula": "TiN", "space_group": "Fm-3m", "share_of_atoms": 0.8, "formation_energy_eV_per_atom": -1.943, "structure_is_from": "the Materials Project"}, {"formula": "TiO", "space_group": "P-62m", "share_of_atoms": 0.2, "formation_energy_eV_per_atom": -2.804, "structure_is_from": "the Materials Project"}], "energy_above_that_mixture_meV_per_atom": 35}, "structure": {"cell": {"a": 2.994, "b": 4.236, "c": 15.031}, "sites": [["Ti", "2a", 0, 0, 0], ["Ti", "4i", 0, 0, 0.1991], ["Ti", "4i", 0, 0, 0.3939], ["O", "2d", 0.5, 0, 0.5], ["N", "4j", 0.5, 0, 0.0992], ["N", "4j", 0.5, 0, 0.2994]], "relaxed_in": "r²SCAN", "before_relaxation": {"source": "a calculated one from the Alexandria database", "space_group": "Immm", "cell": {"a": 3.013, "b": 4.258, "c": 15.107}, "sites": [["Ti", "2a", 0, 0, 0], ["Ti", "4i", 0, 0, 0.1991], ["Ti", "4i", 0, 0, 0.3937], ["O", "2d", 0.5, 0, 0.5], ["N", "4j", 0.5, 0, 0.0993], ["N", "4j", 0.5, 0, 0.2994]]}}, "notes_on_the_results": {"notes": ["The relaxed crystal is itself among the listed phases, one from Alexandria.", "No lower state came from starting with parallel or opposed spins."]}, "run_times": {"relaxation_and_ground_state": ["The learned potential PET-MAD, first guess at the structure, which DFT may not use (10 atoms): 13 s on 4 vCPUs (AMD EPYC).", "r²SCAN single point, 10 runs (10 atoms): from 6 s (336 k-points, light settings) to 19 s (960 k-points) on 4 vCPUs (AMD EPYC), summing to 2.0 min.", "r²SCAN single point, 4 runs (20 atoms, spin-polarised, light settings): from 12 s (168 k-points) to 25 s (240 k-points) on 16 vCPUs (AMD EPYC), summing to 76 s.", "r²SCAN relaxation, 2 runs (10 atoms): 7 s (400 k-points, 5 steps) and 12 s (960 k-points, 4 steps) on 16 vCPUs (AMD EPYC).", "r²SCAN single point with band energies (10 atoms, 480 k-points, bands at 428 k-points): 11 s on 16 vCPUs (AMD EPYC).", "Together these used 37 vCPU-minutes."]}}